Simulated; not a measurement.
{"subject": "A step of wet etching: the Si–Ge bond of SiH(GeH₃)(SiH₃)–GeH₃, attacked in water by HF₂⁻, with 3 further water molecules", "context": "The cluster is a free molecule that stands for one site of SiGe, with no lattice to hold it. The etchant is met in buffered and dilute HF. Clusters and etchants are crossed systematically, so this needn't be a workable etch, and one step's rate isn't a film's etch rate.", "cluster_smiles": "[SiH3][SiH:1]([GeH3])[GeH3:2]", "etchant_smiles": "[F-:3].F", "numbered_atoms": "1 is the centre, 2 leaves it, and 3 or an atom like it attacks. Protons on N, O, S and halogens are free to move, so the names are of the starting forms.", "total_charge": -1, "method": {"search": "A learned potential (OrbMol-v2), with a correction for the solvent that we fitted to DFT, searched at random for the complexes, intermediates and saddles, with protons passing directly or by way of the other molecules. It kept only paths on which the named etchant breaks the named bond, though a water may bind the centre too, and which leave the cluster's other bonds whole. So an attack by another of the molecules, on another bond or on a capping group may be faster. Most of that search ran on a quicker network that we taught to copy the potential, which then refined the lowest. All structures are closed shells, so no path by way of radicals, or of the solid's own electrons and holes, was searched.", "structures_and_vibrations": "B3LYP-D4 in PySCF, in a C-PCM continuum of water with SMD's radii (but at least 2 Å for metals), then converged the lowest candidates, followed each saddle downhill to both its ends by relaxations in short steps, and gave the vibrations, by differences of its forces. Its basis is def2-SVP on H to F, and def2-TZVP on heavier atoms without the main groups' f functions, with diffuse functions on N, chalcogens and halogens. Every structure, vibration and energy here is from DFT or beyond. ", "energies": "Final energies are single points by PySCF, in the def2-TZVPD basis with density fitting, in SMD's continuum of water at 25 °C, with SMD18's radii for Br and I and at least 2 Å for each metal. Elements past Kr have def2's scalar-relativistic core potentials, and there is no other relativity, no spin–orbit coupling and no counterpoise correction. The second continuum is C-PCM, with 1.2 times the van der Waals radii (1.32 Å for H, and at least 2.4 Å for metals) and no surface tensions. The values in a vacuum are on the same structures. There most ions with two or more negative charges don't bind their last electrons, which only the basis holds in. CCSD(T) is a composite estimate of its basis limit in a vacuum, with ωB97M-V's solvation energy added: Hartree–Fock in quadruple zeta, MP2's correlation extrapolated from triple and quadruple zeta (both by PySCF), and Psi4's DLPNO-CCSD(T) less its local MP2 in triple zeta, with its normal cut-offs, but for a tight one on pairs and looser ones on triples. The bases are jun-cc-pV(n+d)Z for H, B to F and Al to Cl, cc-pwCVnZ for the d block, and aug-cc-pwCVnZ less its highest diffuse shell for the heavier p block, with core potentials from Cu on. The d block's outer cores and the heavier p block's d shells are correlated, and other cores are frozen. On 14 small reactions of ours, the local approximation was 0.014 eV (0.6% of their mean size) from canonical CCSD(T) on average, and at most 0.04 eV (3%), and bound every complex a little too weakly.", "charges_and_bond_orders": "Charges, Wiberg's bond orders (both in intrinsic atomic orbitals) and frontier levels are ωB97M-V's in SMD. Atoms are numbered by their lines in that point's own structure, and angles are in degrees.", "free_energies": "A free energy adds to each method's energy the zero-point and thermal terms of a rigid rotor and harmonic oscillator, with Grimme's free-rotor entropy for soft modes, at 1 mol/L. Each state is the lowest arrangement that was found for it, with no symmetry number or entropy of conformers, so values are for one bond. Changes of conformer and of hydrogen bonds, the moves of protons away from an intermediate's centre or within the reactants' and products' complexes, and a metal's uptake of water are all taken to be fast.", "barriers_and_rates": "The barrier is the largest rise in free energy along the path, from the separate reactants, their complex, or any intermediate that is reached before that rise's top. B3LYP-D4, with estimated thermal terms, judges which minima off the path are so reached. But where such a minimum seemed deep enough to raise the barrier, and its way in lay within about 30 kJ/mol of that top, ωB97M-V at 25 °C settles it for all methods. Every method's barrier is along the path that is lowest by ωB97M-V, which needn't be its own lowest. Rates are Eyring's, with no tunnelling or recrossing. The continuum is that of pure water at 25 °C at every temperature, which is a rough stand-in for a hot or concentrated bath, and its own entropy is counted in the energy. Bringing molecules together costs a gas's entropy here, so a barrier from the separate reactants probably grows too fast with temperature, by roughly 15 kJ/mol in 100 K, and these rates give no reliable activation energy."}, "known_errors": "These calculations missed their check against measurements, in every method. On 31 measured rates of molecules in water, ωB97M-V's barriers are 13 kJ/mol (17%) off on average, which is over a hundredfold in rate. It orders 49 of 53 clearly different pairs of molecules' rates rightly, but its differences are about as far off as the measured ones are large. Against 19 etch rates of Si, Ge and their compounds, each taken as one site's barrier, it's 27 kJ/mol (30%) off, and orders only 16 of 21 clear pairs rightly, so it doesn't predict selectivities. Its 22 activation energies are 30 kJ/mol (51%) too low on average. No molecule tested an oxidation, fluoride's attack on Si, or any bond of Si or Ge but Si–O, and nothing tested HfO₂, ZrO₂, a low-k film or any III–V compound but AlN. For bonds of Ge, ωB97M-V rightly makes SiGe slower than Si in TMAH, but with a barrier 40 kJ/mol (46%) too high. That of Ge in H₂O₂ is 57 (83%) too high, which wrongly makes it slower than Si there, though it really etches far faster. In our own tests, three new searches in place of the one, with an earlier and less thorough way of following them up, moved 102 barriers by 4 kJ/mol (6%) on average, 13 of them by over 10, and by at most 26. Converging and vibrating the structures again in a triple-zeta basis on every atom moved 21 smaller cases' barriers by 1.2 kJ/mol (1.4%) on average, and by at most 4. The forces leave out the grid's response. Adding it, on a finer grid, moved 34 structures' free energies by 0.3 kJ/mol on average (0.4% of a typical barrier), and by at most 3.", "separate_reactants": {"about": "The zero of every level is the cluster alone at 1 mol/L, and the etchant together with its waters at 1 mol/L, each in the continuum. The etchant's waters are arranged as in a further search, for forms with fewer hydrogen bonds, whose softer vibrations lower the free energy. ", "cluster": {"centre": "Si2", "centre's_charge": 0.09, "centre's_neighbours": [{"atoms": "Si2–Ge4", "group": "GeH₃, which leaves", "length_ang": 2.392, "bond_order": 0.99, "charge": 0.25}, {"atoms": "Si2–Si1", "group": "SiH₃", "length_ang": 2.343, "bond_order": 1.0, "charge": 0.41, "angle_from_the_leaving_atom": 110}, {"atoms": "Si2–Ge3", "group": "GeH₃", "length_ang": 2.392, "bond_order": 0.99, "charge": 0.25, "angle_from_the_leaving_atom": 110}, {"atoms": "Si2–H8", "group": "H", "length_ang": 1.49, "bond_order": 0.96, "charge": -0.1, "angle_from_the_leaving_atom": 109}], "highest_filled_eV": -9.526, "lowest_empty_eV": 1.182}, "etchant_with_its_waters": {"molecules": "HF₂⁻ + 3 H₂O", "highest_filled_eV": -11.33, "imaginary_modes_counted_as_real_per_cm": ["52i"]}}, "mechanism": "associative: the centre takes a new group, and the bond breaks afterwards", "lowest_path_found": [{"point": "the reactants' complex", "molecules": "Ge₂Si₂H₁₀ + HF₂⁻ + 3 H₂O", "free_energy_at_25_C_kJ_per_mol": {"ωB97M-V": 41.1, "PBE0-D3(BJ)": 38.8, "r²SCAN-D4": 37.7, "LC-ωPBE-D3(BJ)": 41.1, "ωB97M-V in C-PCM": 46.4}, "energy_without_thermal_terms_by_ωB97M-V_kJ_per_mol": -27.4, "centre": "Si2", "centre's_charge": 0.08, "centre's_neighbours": [{"atoms": "Si2–Ge4", "group": "GeH₃, which leaves", "length_ang": 2.39, "bond_order": 0.99, "charge": 0.24}, {"atoms": "Si2–Si1", "group": "SiH₃", "length_ang": 2.342, "bond_order": 1.0, "charge": 0.41, "angle_from_the_leaving_atom": 110}, {"atoms": "Si2–Ge3", "group": "GeH₃", "length_ang": 2.392, "bond_order": 0.99, "charge": 0.24, "angle_from_the_leaving_atom": 109}, {"atoms": "Si2–H13", "group": "H", "length_ang": 1.485, "bond_order": 0.96, "charge": -0.1, "angle_from_the_leaving_atom": 110}]}, {"point": "saddle 1", "what": "Between the two ends of its descents, Si2–F5 forms.", "unstable_mode_per_cm": "82i", "that_mode_mostly_changes": ["Si2–F5"], "free_energy_at_25_C_kJ_per_mol": {"ωB97M-V": 70.6, "PBE0-D3(BJ)": 73.9, "r²SCAN-D4": 66.8, "LC-ωPBE-D3(BJ)": 80.1, "ωB97M-V in C-PCM": 70.0}, "energy_without_thermal_terms_by_ωB97M-V_kJ_per_mol": 1.4, "centre": "Si2", "centre's_charge": 0.33, "centre's_neighbours": [{"atoms": "Si2–Ge4", "group": "GeH₃, which leaves", "length_ang": 2.389, "bond_order": 0.97, "charge": 0.21}, {"atoms": "Si2–Si1", "group": "SiH₃", "length_ang": 2.338, "bond_order": 0.98, "charge": 0.37, "angle_from_the_leaving_atom": 118}, {"atoms": "Si2–Ge3", "group": "GeH₃", "length_ang": 2.491, "bond_order": 0.83, "charge": 0.06, "angle_from_the_leaving_atom": 94}, {"atoms": "Si2–F5", "group": "F", "length_ang": 2.085, "bond_order": 0.19, "charge": -0.66, "hydrogen_bonds_accepted": 2, "angle_from_the_leaving_atom": 88}, {"atoms": "Si2–H13", "group": "H", "length_ang": 1.485, "bond_order": 0.93, "charge": -0.13, "angle_from_the_leaving_atom": 120}], "other_imaginary_modes_counted_as_real_per_cm": ["51i"]}, {"point": "intermediate 1", "what": "an adduct", "molecules": "Ge₂Si₂H₁₀F⁻ + HF + 3 H₂O", "free_energy_at_25_C_kJ_per_mol": {"ωB97M-V": 68.3, "PBE0-D3(BJ)": 69.9, "r²SCAN-D4": 62.3, "LC-ωPBE-D3(BJ)": 81.1, "ωB97M-V in C-PCM": 62.6}, "energy_without_thermal_terms_by_ωB97M-V_kJ_per_mol": -3.9, "centre": "Si2", "centre's_charge": 0.46, "centre's_neighbours": [{"atoms": "Si2–Ge4", "group": "GeH₃, which leaves", "length_ang": 2.572, "bond_order": 0.72, "charge": -0.02}, {"atoms": "Si2–Si1", "group": "SiH₃", "length_ang": 2.34, "bond_order": 0.97, "charge": 0.34, "angle_from_the_leaving_atom": 89}, {"atoms": "Si2–Ge3", "group": "GeH₃", "length_ang": 2.394, "bond_order": 0.96, "charge": 0.18, "angle_from_the_leaving_atom": 90}, {"atoms": "Si2–F6", "group": "F", "length_ang": 1.859, "bond_order": 0.3, "charge": -0.67, "hydrogen_bonds_accepted": 1, "angle_from_the_leaving_atom": 176}, {"atoms": "Si2–H13", "group": "H", "length_ang": 1.489, "bond_order": 0.91, "charge": -0.15, "angle_from_the_leaving_atom": 88}]}, {"point": "held point 1", "what": "No lower saddle was found for this part, in which Si2–Ge4 breaks. In its place this is the structure relaxed with Si2–Ge4 held apart, from which DFT falls to the bonded side when it's let go.", "force_left_on_that_bond_eV_per_ang": 0.05, "free_energy_at_25_C_kJ_per_mol": {"ωB97M-V": 99.2, "PBE0-D3(BJ)": 108.5, "r²SCAN-D4": 100.1, "LC-ωPBE-D3(BJ)": 124.1, "ωB97M-V in C-PCM": 96.6}, "energy_without_thermal_terms_by_ωB97M-V_kJ_per_mol": 38.0, "centre": "Si2", "centre's_charge": 0.76, "centre's_neighbours": [{"atoms": "Si2–Ge4", "group": "GeH₃, which leaves", "length_ang": 4.308, "bond_order": 0, "charge": -0.4}, {"atoms": "Si2–Si1", "group": "SiH₃", "length_ang": 2.356, "bond_order": 0.97, "charge": 0.36, "angle_from_the_leaving_atom": 61}, {"atoms": "Si2–Ge3", "group": "GeH₃", "length_ang": 2.396, "bond_order": 0.97, "charge": 0.2, "angle_from_the_leaving_atom": 68}, {"atoms": "Si2–F5", "group": "F", "length_ang": 1.655, "bond_order": 0.59, "charge": -0.6, "hydrogen_bonds_accepted": 0, "angle_from_the_leaving_atom": 155}, {"atoms": "Si2–H13", "group": "H", "length_ang": 1.482, "bond_order": 0.92, "charge": -0.15, "angle_from_the_leaving_atom": 100}], "other_imaginary_modes_counted_as_real_per_cm": ["3i"]}, {"point": "intermediate 2", "what": "an intermediate with the bond broken and a new group on the centre", "molecules": "GeSi₂H₇F + GeH₃⁻ + HF + 3 H₂O", "free_energy_at_25_C_kJ_per_mol": {"ωB97M-V": 94.2, "PBE0-D3(BJ)": 102.4, "r²SCAN-D4": 94.0, "LC-ωPBE-D3(BJ)": 122.4, "ωB97M-V in C-PCM": 89.8}, "energy_without_thermal_terms_by_ωB97M-V_kJ_per_mol": 23.7, "centre": "Si2", "centre's_charge": 0.69, "centre's_neighbours": [{"atoms": "Si2–Ge4", "group": "GeH₃, which leaves", "length_ang": 3.526, "bond_order": 0.07, "charge": -0.31}, {"atoms": "Si2–Si1", "group": "SiH₃", "length_ang": 2.347, "bond_order": 0.97, "charge": 0.37, "angle_from_the_leaving_atom": 79}, {"atoms": "Si2–Ge3", "group": "GeH₃", "length_ang": 2.393, "bond_order": 0.96, "charge": 0.22, "angle_from_the_leaving_atom": 92}, {"atoms": "Si2–F6", "group": "F", "length_ang": 1.69, "bond_order": 0.52, "charge": -0.61, "hydrogen_bonds_accepted": 1, "angle_from_the_leaving_atom": 160}, {"atoms": "Si2–H13", "group": "H", "length_ang": 1.476, "bond_order": 0.92, "charge": -0.14, "angle_from_the_leaving_atom": 62}]}, {"point": "saddle 2", "what": "Between the two ends of its descents, H20 moves from F5 to O8 and H24 moves from O8 to Ge4.", "unstable_mode_per_cm": "912i", "that_mode_mostly_changes": ["O8–H24", "Ge4–H24"], "free_energy_at_25_C_kJ_per_mol": {"ωB97M-V": 104.8, "PBE0-D3(BJ)": 113.9, "r²SCAN-D4": 98.9, "LC-ωPBE-D3(BJ)": 122.9, "ωB97M-V in C-PCM": 107.7}, "energy_without_thermal_terms_by_ωB97M-V_kJ_per_mol": 49.9, "centre": "Si2", "centre's_charge": 0.74, "centre's_neighbours": [{"atoms": "Si2–Ge4", "group": "GeH₃, which leaves", "length_ang": 3.941, "bond_order": 0.03, "charge": -0.14}, {"atoms": "Si2–Si1", "group": "SiH₃", "length_ang": 2.35, "bond_order": 0.97, "charge": 0.37, "angle_from_the_leaving_atom": 71}, {"atoms": "Si2–Ge3", "group": "GeH₃", "length_ang": 2.395, "bond_order": 0.97, "charge": 0.2, "angle_from_the_leaving_atom": 71}, {"atoms": "Si2–F6", "group": "F", "length_ang": 1.661, "bond_order": 0.57, "charge": -0.61, "hydrogen_bonds_accepted": 0, "angle_from_the_leaving_atom": 172}, {"atoms": "Si2–H13", "group": "H", "length_ang": 1.488, "bond_order": 0.91, "charge": -0.15, "angle_from_the_leaving_atom": 85}], "other_changing_bonds": [{"atoms": "Ge4–H24", "length_ang": 1.915, "bond_order": 0.48}, {"atoms": "F5–H20", "length_ang": 1.341, "bond_order": 0.25}, {"atoms": "O8–H20", "length_ang": 1.07, "bond_order": 0.58}, {"atoms": "O8–H24", "length_ang": 1.189, "bond_order": 0.44}]}, {"point": "the products' complex", "molecules": "GeSi₂H₇F₂⁻ + GeH₄ + 3 H₂O", "free_energy_at_25_C_kJ_per_mol": {"ωB97M-V": -27.4, "PBE0-D3(BJ)": 3.0, "r²SCAN-D4": -13.9, "LC-ωPBE-D3(BJ)": -9.5, "ωB97M-V in C-PCM": -28.6}, "energy_without_thermal_terms_by_ωB97M-V_kJ_per_mol": -91.2, "centre": "Si2", "centre's_charge": 0.83, "centre's_neighbours": [{"atoms": "Si2–Ge4", "group": "GeH₄, which leaves", "length_ang": 4.362, "bond_order": 0, "charge": 0.39}, {"atoms": "Si2–Si1", "group": "SiH₃", "length_ang": 2.349, "bond_order": 0.96, "charge": 0.34}, {"atoms": "Si2–Ge3", "group": "GeH₃", "length_ang": 2.398, "bond_order": 0.94, "charge": 0.16}, {"atoms": "Si2–F5", "group": "F", "length_ang": 1.926, "bond_order": 0.31, "charge": -0.63, "hydrogen_bonds_accepted": 2}, {"atoms": "Si2–F6", "group": "F", "length_ang": 1.743, "bond_order": 0.45, "charge": -0.67, "hydrogen_bonds_accepted": 0}, {"atoms": "Si2–H13", "group": "H", "length_ang": 1.486, "bond_order": 0.91, "charge": -0.17}]}], "barrier": {"at_25_C_kJ_per_mol": {"ωB97M-V": 104.8, "PBE0-D3(BJ)": 113.9, "r²SCAN-D4": 100.1, "LC-ωPBE-D3(BJ)": 124.1, "ωB97M-V in C-PCM": 107.7}, "range_over_the_methods_kJ_per_mol": 24.0, "that_range_as_percent_of_ωB97M-V's_barrier": 23, "by_ωB97M-V_it_runs": "from the separate reactants to saddle 2", "its_parts_by_ωB97M-V_kJ_per_mol": {"energy_in_a_vacuum": 7.3, "the_continuum": 42.6, "zero_point_energy": -6.2, "thermal_enthalpy": -2.7, "minus_T_times_entropy": 63.8}, "the_same_rise_by_the_structures'_B3LYP-D4_kJ_per_mol": 123.1}, "rates": [{"celsius": 25, "barrier_by_ωB97M-V_kJ_per_mol": 104.8, "log10_of_the_rate_per_second_with_1_mol_per_L_of_etchant": {"ωB97M-V": -5.6, "PBE0-D3(BJ)": -7.2, "r²SCAN-D4": -4.7, "LC-ωPBE-D3(BJ)": -8.9, "ωB97M-V in C-PCM": -6.1}, "log10_of_the_dilute_rate_constant_from_the_separate_reactants_by_ωB97M-V_L_per_mol_s": -5.6}, {"celsius": 80, "barrier_by_ωB97M-V_kJ_per_mol": 116.2, "log10_of_the_rate_per_second_with_1_mol_per_L_of_etchant": {"ωB97M-V": -4.3, "PBE0-D3(BJ)": -5.7, "r²SCAN-D4": -3.5, "LC-ωPBE-D3(BJ)": -7.1, "ωB97M-V in C-PCM": -4.8}}], "another_path": {"mechanism": "associative: the centre takes a new group, and the bond breaks afterwards", "points": ["the reactants' complex", "saddle 1", "intermediate 1", {"point": "saddle 3", "what": "Between the two ends of its descents, Si2–Ge4 breaks, H22 moves from O7 to Ge4 and H25 moves from F5 to O7.", "unstable_mode_per_cm": "1194i", "that_mode_mostly_changes": ["O7–H22", "Ge4–H22"], "free_energy_at_25_C_kJ_per_mol": {"ωB97M-V": 122.7, "PBE0-D3(BJ)": 128.5, "r²SCAN-D4": 111.8, "LC-ωPBE-D3(BJ)": 139.0, "ωB97M-V in C-PCM": 112.5}, "energy_without_thermal_terms_by_ωB97M-V_kJ_per_mol": 65.8, "centre": "Si2", "centre's_charge": 0.75, "centre's_neighbours": [{"atoms": "Si2–Ge4", "group": "GeH₃, which leaves", "length_ang": 3.81, "bond_order": 0, "charge": -0.15}, {"atoms": "Si2–Si1", "group": "SiH₃", "length_ang": 2.356, "bond_order": 0.97, "charge": 0.37, "angle_from_the_leaving_atom": 86}, {"atoms": "Si2–Ge3", "group": "GeH₃", "length_ang": 2.397, "bond_order": 0.97, "charge": 0.21, "angle_from_the_leaving_atom": 86}, {"atoms": "Si2–F6", "group": "F", "length_ang": 1.656, "bond_order": 0.59, "charge": -0.6, "hydrogen_bonds_accepted": 0, "angle_from_the_leaving_atom": 157}, {"atoms": "Si2–H13", "group": "H", "length_ang": 1.484, "bond_order": 0.92, "charge": -0.14, "angle_from_the_leaving_atom": 53}], "other_changing_bonds": [{"atoms": "Ge4–H22", "length_ang": 1.879, "bond_order": 0.53}, {"atoms": "F5–H25", "length_ang": 1.387, "bond_order": 0.23}, {"atoms": "O7–H22", "length_ang": 1.232, "bond_order": 0.4}, {"atoms": "O7–H25", "length_ang": 1.052, "bond_order": 0.61}]}, "the products' complex"], "barrier_at_25_C_kJ_per_mol": {"ωB97M-V": 122.7, "PBE0-D3(BJ)": 128.5, "r²SCAN-D4": 111.8, "LC-ωPBE-D3(BJ)": 139.0, "ωB97M-V in C-PCM": 112.5}}, "net_reaction": {"about": "That bond's reaction with the neutral reagent, between separate molecules in the continuum with no explicit water, each at 1 mol/L but for water, which is pure. Against eight measured equilibria, ωB97M-V's net reactions are 28 kJ/mol (109%) too favourable for the four in which HF replaces a borate's OH, and 6 (47%) off on average for the rest. Against the NBS tables (Wagman et al., J. Phys. Chem. Ref. Data 11, Suppl. 2, 1982), ωB97M-V in SMD hydrates a lone HF 14 kJ/mol (43%) too weakly, and a water 4 kJ/mol (16%) too strongly, which by itself makes the side with HF too high.", "smiles": "F + [SiH3][SiH]([GeH3])[GeH3] >> F[SiH]([SiH3])[GeH3] + [GeH4]", "free_energy_at_25_C_kJ_per_mol": {"ωB97M-V": -79.8, "PBE0-D3(BJ)": -60.2, "r²SCAN-D4": -75.8, "LC-ωPBE-D3(BJ)": -68.8, "CCSD(T)": -73.3, "ωB97M-V in C-PCM": -80.3}, "energy_without_thermal_terms_by_ωB97M-V_kJ_per_mol": -69.5}, "other_saddles_or_held_points": {"about": "These are the structures' own B3LYP-D4 energies, with no thermal terms, above the reactants' complex. None is on the paths above.", "list": [{"between": ["intermediate 2", "an intermediate with the bond broken and a new group on the centre"], "is_a_saddle": true, "energy_kJ_per_mol": 78.8, "changing_bonds_ang": ["Si–F 2.39", "F–H 1.21", "O–H 1.14"]}, {"between": ["the products' complex", "an intermediate with the bond broken and a new group on the centre"], "is_a_saddle": true, "energy_kJ_per_mol": 86.2, "changing_bonds_ang": ["Ge–H 2.04", "O–H 1.39", "O–H 1.08", "O–H 1.10"]}, {"between": ["the reactants' complex", "intermediate 2"], "is_a_saddle": true, "energy_kJ_per_mol": 90.3, "changing_bonds_ang": ["Si–Ge 3.06"]}]}, "starts_in_the_search": 8996, "series": ["SiH–GeH₃, with SiH₃ or GeH₃ on the centre, in which what changes is the number of GeH₃ groups on the centre", "SiH(GeH₃)(SiH₃)–GeH₃ with each etchant"], "structures_ang": {"the separate cluster": ["Si -1.937 -0.608 0.933", "Si -0.317 0.484 -0.358", "Ge 1.332 1.467 1.070", "Ge 0.727 -1.076 -1.842", "H -2.601 0.336 1.872", "H -1.293 -1.685 1.732", "H -2.983 -1.226 0.074", "H -0.971 1.559 -1.157", "H 0.694 2.475 2.049", "H 2.033 0.369 1.898", "H 2.407 2.207 0.246", "H 1.813 -0.384 -2.692", "H 1.397 -2.203 -1.029", "H -0.302 -1.716 -2.797"], "the reactants' complex": ["Si -0.859 -0.269 -3.339", "Si -0.460 0.344 -1.114", "Ge -2.533 0.467 0.073", "Ge 0.608 2.482 -1.036", "F 1.198 -3.228 0.979", "F 2.997 -1.985 0.314", "O 2.858 0.555 1.319", "O -0.611 -1.899 2.371", "O 0.395 0.638 2.662", "H -1.569 -1.575 -3.417", "H -1.706 0.760 -4.000", "H 0.413 -0.386 -4.102", "H 0.410 -0.675 -0.475", "H -2.373 1.266 1.384", "H -3.604 1.171 -0.786", "H -3.055 -0.942 0.434", "H 0.704 3.003 0.413", "H 2.029 2.431 -1.635", "H -0.218 3.500 -1.853", "H 2.117 -2.594 0.633", "H 1.984 0.599 1.767", "H 2.901 -0.352 0.947", "H 0.045 -2.405 1.826", "H -1.426 -1.898 1.846", "H -0.233 1.251 2.250", "H -0.010 -0.258 2.541"], "saddle 1": ["Si -1.781 0.271 0.331", "Si -0.001 -0.990 1.169", "Ge -0.575 -0.505 3.544", "Ge 2.152 0.038 1.290", "F 0.463 -1.542 -0.788", "F -0.635 0.012 -4.130", "O -1.372 -2.311 -2.603", "O 1.056 0.331 -2.471", "O 0.805 2.710 -1.147", "H -3.070 -0.405 0.657", "H -1.802 1.591 1.022", "H -1.776 0.533 -1.132", "H -0.132 -2.460 1.331", "H -2.058 -0.794 3.940", "H -0.358 0.967 4.012", "H 0.244 -1.342 4.577", "H 1.972 1.562 1.503", "H 3.050 -0.145 0.045", "H 2.948 -0.475 2.515", "H -1.268 -1.577 -3.236", "H -0.724 -2.091 -1.894", "H -0.109 3.034 -1.130", "H 0.877 -0.380 -1.791", "H 0.104 0.186 -3.410", "H 0.948 1.192 -1.992", "H 1.040 2.590 -0.212"], "intermediate 1": ["Si 0.354 -0.355 -2.629", "Si -1.498 -0.098 -1.222", "Ge -1.237 -0.602 1.104", "Ge -2.118 -2.553 -1.672", "F 0.932 3.181 2.339", "F -1.172 1.710 -0.940", "O 2.046 0.847 3.294", "O 2.453 0.147 0.652", "O 1.134 2.441 0.085", "H 1.235 0.839 -2.782", "H -0.081 -0.748 -4.000", "H 1.207 -1.464 -2.114", "H -2.831 0.281 -1.768", "H -2.508 -1.278 1.678", "H -0.924 0.607 2.020", "H -0.088 -1.623 1.298", "H -1.168 -3.698 -1.175", "H -2.327 -2.948 -3.178", "H -3.490 -2.981 -1.042", "H 0.250 2.204 -0.299", "H 1.347 0.303 3.689", "H 1.608 1.700 3.082", "H 1.925 -0.641 0.447", "H 2.339 0.279 1.626", "H 0.992 2.875 1.328", "H 1.620 1.576 0.178"], "held point 1": ["Si -1.162 2.096 1.536", "Si -1.081 -0.257 1.439", "Ge 0.957 -1.332 2.092", "Ge 2.372 1.998 0.195", "F -2.224 -0.788 2.514", "F -1.657 0.678 -2.505", "O 0.646 0.232 -2.079", "O 0.422 -2.447 -1.723", "O -2.230 -2.032 -2.398", "H -0.044 2.653 2.335", "H -2.440 2.465 2.210", "H -1.163 2.696 0.180", "H -1.544 -0.758 0.123", "H 1.871 -1.593 0.882", "H 1.725 -0.496 3.132", "H 0.599 -2.693 2.733", "H 2.203 3.587 0.284", "H 3.858 2.050 -0.403", "H 2.841 1.824 1.710", "H -0.641 0.524 -2.290", "H 0.684 -0.740 -1.869", "H 1.061 0.718 -1.306", "H 0.510 -2.697 -0.790", "H -0.551 -2.421 -1.896", "H -2.849 -2.213 -1.674", "H -2.164 -1.054 -2.431"], "intermediate 2": ["Si -1.422 0.206 -1.934", "Si -1.194 0.016 0.394", "Ge -2.616 1.463 1.664", "Ge 1.075 2.632 -0.273", "F 1.321 -1.895 -2.014", "F -1.778 -1.533 0.735", "O 2.690 -0.354 -0.783", "O 2.490 -1.784 1.519", "O 0.511 -3.270 0.253", "H -0.171 0.626 -2.609", "H -2.465 1.230 -2.211", "H -1.881 -1.078 -2.535", "H 0.176 -0.099 0.933", "H -3.268 2.518 0.749", "H -3.748 0.667 2.356", "H -1.820 2.203 2.759", "H 0.498 3.793 -1.215", "H 0.938 3.491 1.073", "H -0.411 1.967 -0.081", "H 2.677 -0.765 0.124", "H 2.101 -1.271 2.244", "H 2.287 0.548 -0.678", "H 1.751 -2.347 1.181", "H 0.718 -2.880 -0.622", "H 1.898 -1.191 -1.514", "H -0.357 -2.895 0.485"], "saddle 2": ["Si -0.588 1.510 -2.098", "Si -0.540 -0.836 -2.227", "Ge 0.177 -2.138 -0.349", "Ge -2.650 0.229 0.927", "F 1.783 1.224 1.337", "F 0.542 -1.201 -3.433", "O 2.806 -0.954 2.438", "O -0.359 1.856 2.246", "O 2.377 0.518 -1.153", "H -0.223 2.030 -0.763", "H 0.344 2.075 -3.111", "H -1.956 1.997 -2.428", "H -1.823 -1.364 -2.761", "H 1.624 -2.625 -0.586", "H 0.140 -1.353 0.972", "H -0.722 -3.384 -0.190", "H -2.298 -0.255 -0.550", "H -3.093 -1.169 1.510", "H -4.074 0.843 0.622", "H 0.585 1.559 1.837", "H 2.419 -0.137 2.035", "H 2.260 -1.672 2.084", "H -0.353 1.620 3.189", "H -1.244 1.230 1.757", "H 2.136 0.774 -0.229", "H 2.730 -0.380 -1.073"], "the products' complex": ["Si -1.508 0.581 2.056", "Si -1.528 0.041 -0.230", "Ge 0.351 0.571 -1.623", "Ge -0.762 4.318 0.162", "F -0.505 -1.488 0.340", "F -2.485 1.405 -0.741", "O 2.878 -3.553 -0.329", "O 0.342 -3.350 -1.389", "O 1.965 -1.618 1.531", "H -0.112 0.783 2.536", "H -2.276 1.808 2.409", "H -2.077 -0.536 2.866", "H -2.516 -0.942 -0.743", "H 1.636 0.798 -0.792", "H 0.157 1.835 -2.496", "H 0.681 -0.588 -2.599", "H -0.965 4.332 -1.362", "H 0.023 3.060 0.569", "H -2.128 4.327 0.867", "H -0.018 -2.672 -0.769", "H 1.986 -3.556 -0.758", "H 0.033 5.569 0.580", "H 0.409 -2.884 -2.237", "H 1.068 -1.505 1.153", "H 2.977 -4.440 0.049", "H 2.373 -2.295 0.950"], "saddle 3": ["Si 0.585 2.416 1.392", "Si 2.516 1.421 0.480", "Ge 2.380 0.632 -1.779", "Ge 0.982 -1.917 1.488", "F -1.287 -1.410 -2.328", "F 3.646 2.631 0.448", "O -0.614 -0.051 -0.421", "O -3.131 0.153 0.578", "O -3.704 -1.592 -1.449", "H -0.237 3.037 0.323", "H 1.027 3.491 2.323", "H -0.237 1.445 2.151", "H 3.099 0.401 1.387", "H 1.324 1.426 -2.571", "H 3.754 0.854 -2.453", "H 2.039 -0.865 -1.847", "H 0.240 -3.271 1.819", "H 2.389 -2.482 1.057", "H 1.321 -1.435 2.951", "H -1.483 0.093 0.042", "H -2.789 -1.545 -1.860", "H 0.044 -0.770 0.332", "H -3.241 -0.302 1.426", "H -3.458 -0.487 -0.106", "H -0.859 -0.634 -1.261", "H -4.307 -1.240 -2.120"]}, "run_times": ["search by a learned potential (OrbMol-v2) plus a model of solvation (26 atoms): 1,097 s on 32 vCPUs (AMD EPYC).", "convergence of saddles, with the descents to their ends, by B3LYP-D4 in C-PCM water, in PySCF, 7 runs (26 atoms): 625 to 1,681 s each on 8 vCPUs (AMD EPYC, Intel Xeon).", "relaxation of the lowest candidates by B3LYP-D4 in C-PCM water, in PySCF, 4 runs (26 atoms): 423 to 959 s each on 8 vCPUs (AMD EPYC, Intel Xeon).", "vibrations by B3LYP-D4 in C-PCM water, in PySCF, 9 runs (14 to 26 atoms): 206 to 1,115 s each on 16 vCPUs (AMD EPYC, Intel Xeon).", "def2-TZVPD single points in PySCF, in four functionals in SMD water, and in ωB97M-V also in C-PCM and a vacuum, 15 runs (2 to 26 atoms): 11 to 1,127 s each on 4 vCPUs (AMD EPYC, Intel Xeon).", "search by a learned potential (OrbMol-v2) plus a model of solvation, 3 runs (11 to 14 atoms): 14 to 333 s each on 16 vCPUs (AMD EPYC).", "relaxation of the lowest candidates by B3LYP-D4 in C-PCM water, in PySCF, 5 runs (2 to 14 atoms): 12 to 105 s each on 4 vCPUs (AMD EPYC).", "vibrations by B3LYP-D4 in C-PCM water, in PySCF, 4 runs (2 to 12 atoms): 7 to 222 s each on 4 vCPUs (AMD EPYC).", "search by a learned potential (OrbMol-v2) plus a model of solvation, 2 runs (2 to 5 atoms): 11 to 15 s each on 4 vCPUs (AMD EPYC)."]}